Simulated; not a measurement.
{"formula": "TlBiTe2", "space_group": "R-3m", "property": "relaxed structure and ground state", "method": {"name": "PBEsol", "program": "dft", "in_general": "The crystal is relaxed with density functional theory in a plane-wave PAW code, using PBEsol, a GGA functional, with spin. DFT starts from a learned potential's guess (PET-MAD or PET-OMat) where that lies near the starting structure, and from the starting structure too where the guess goes far. A few collinear magnetic orders are tried wherever a moment survives, and the relaxation keeps the starting symmetry unless such an order lowers it. All this is at 0 K, for perfectly ordered crystals, without zero-point energy, spin–orbit coupling, a Hubbard U or long-range dispersion forces.", "caveats": ["Spin–orbit coupling, which is left out, may narrow or close this gap. In our tests on 266 insulators with bismuth, pooled over methods from PBE and r²SCAN to hybrids and G₀W₀, it took 0.45 eV off the gap in the median, and up to 1.7."]}, "structure": {"cell": {"a": 4.5, "c": 23.1}, "sites": [["Tl", "3a", 0, 0, 0], ["Bi", "3b", 0, 0, 0.5], ["Te", "6c", 0, 0, 0.243]], "relaxed_in": "PBEsol", "starting_structure": "a calculated one from the Materials Project", "before_relaxation": {"space_group": "R-3m", "cell": {"a": 4.553, "c": 23.891}, "sites": [["Tl", "3a", 0, 0, 0], ["Bi", "3b", 0, 0, 0.5], ["Te", "6c", 0, 0, 0.2407]]}}, "values": {"volume_Å3_per_atom": 33.76, "density_g_per_cm3": 8.22, "formation_energy_eV_per_atom": -0.275, "band_gap_eV": 0.18, "least_direct_gap_eV": 0.22, "magnetic_order": "none"}, "measured": ["Measured at an unlisted temperature: a = 4.527 Å and c = 23.118 Å (Hockings and White, Acta Crystallographica 14, 328, 1961; COD 2310403). The relaxed volume is 1.3% smaller. Only the cell is compared, since that entry's coordinates are uncertain."], "notes_on_the_results": {"notes": ["Relaxed TlBiTe₂: space group R-3m, 4 atoms in the primitive cell, 33.76 Å³ per atom, 8.22 g/cm³", "Neighbours: Tl has 6 Te at 3.33 Å [TlTe₆ octahedron, angles 85 to 95°]. Bi has 6 Te at 3.14 Å [BiTe₆ octahedron]. Te has 3 Bi at 3.14 Å and 3 Tl at 3.33 Å.", "Formation energy: −0.275 eV per atom, from hcp Tl (space group P6_3/mmc), rhombohedral Bi (space group R-3m) and trigonal Te (space group P3_121).", "Magnetism: no moments survive from a start with parallel spins.", "Band gap (PBEsol): 0.18 eV, indirect, from a point near k = (0.13, 0, 1.14) to Γ. The least direct gap is 0.22 eV, at Γ. Spin–orbit coupling, which is left out, may narrow or close this gap. In our tests on 266 insulators with bismuth, pooled over methods from PBE and r²SCAN to hybrids and G₀W₀, it took 0.45 eV off the gap in the median, and up to 1.7. Here k is in the reciprocal axes of the conventional cell."]}, "run_times": {"this_calculation": ["PBEsol single point, 3 runs (4 atoms): from 5 s (108 k-points, light settings) to 7 s (108 k-points, spin-polarised, light settings) on 4 vCPUs (AMD EPYC), summing to 19 s.", "PBEsol relaxation, 2 runs (4 atoms): 10 s (256 k-points, 3 steps) and 15 s (196 k-points, 6 steps) on 4 vCPUs (AMD EPYC).", "PBEsol single point with band energies, 4 runs (4 atoms, 196 k-points): from 4 s (bands at 14 k-points) to 10 s (bands at 99 k-points) on 4 vCPUs (AMD EPYC), summing to 24 s.", "Together these used 4.5 vCPU-minutes."]}}